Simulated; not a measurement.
{"formula": "BaBe2Si2O7", "space_group": "Pmn2_1", "property": "point defect", "of": {"defect": "La on Ba's site"}, "method": {"name": "HSE06 supercell at one k-point, with the atoms held where r²SCAN left them after a search in PBEsol, and corrected for its size", "program": "VASP 6.6.1, with our DFT code for the band gap and the permittivities, and pydefect 0.10.1 for the correction"}, "notes": ["Charges from +1 to −3 were calculated, in a supercell of 96 atoms whose images lie 9.8 Å apart. There, at one mean-value k-point, away from Γ, VASP relaxed 19 defect structures with PBEsol, and then, with r²SCAN, the best at each charge that the defect held. A relaxation stops, often at its first step in the second functional, once it is predicted to gain under 4 meV more in the first or 8 meV in the second, and that gain is counted. One that runs out of steps may have up to 50 meV left. The size correction (after Kumagai and Oba) uses a static permittivity of 8.7 to 9.5 by axis.", "VASP then ran HSE06 on five of the defect's structures and on the perfect cell, with the atoms held. Those are the states that were stable in r²SCAN or might become so, with any other spin that lay lowest in PBEsol but that neither of the two could hold, and the hybrid hasn't tested any other charge. The valence-band top is the perfect cell's highest level, moved by r²SCAN's step from its k-point to the true top, and the gap of 7.6 eV is HSE06's by our DFT code.", "This La has its usual valence at a charge of +1, so at −2 and −3 the last electrons may be trapped on the host's atoms beside it. Only the nearest neighbours are listed, so longer bonds may be left out.", "The remaining notes are on the crystal's structure and ground state.", "The gap in r²SCAN is typically 20 to 30% too narrow, by our tests."], "caution": "Some of these results are doubtful; see the notes after them.", "structure": {"cell": {"a": 11.648, "b": 4.918, "c": 4.675}, "sites": [["Ba", "2a", 0, 0.2027, 0], ["Be", "4b", 0.2491, 0.8308, 0.007], ["Si", "4b", 0.1285, 0.675, 0.5209], ["O", "2a", 0, 0.7751, 0.4093], ["O", "4b", 0.133, 0.7302, 0.8603], ["O", "4b", 0.1394, 0.3553, 0.4522], ["O", "4b", 0.2231, 0.8663, 0.3579]], "relaxed_in": "r²SCAN", "starting_structure": "a measured one from the Crystallography Open Database"}, "values": {"host_band_gap_eV": 7.64, "stable_charges": null, "transition_levels": [{"charges": "+1/0", "above_valence_band_eV": null, "below_conduction_band_eV": null}, {"charges": "0/-1", "above_valence_band_eV": null, "below_conduction_band_eV": null}, {"charges": "-1/-2", "above_valence_band_eV": null, "below_conduction_band_eV": null}, {"charges": "-2/-3", "above_valence_band_eV": null, "below_conduction_band_eV": null}]}, "ground_state": {"method": "r²SCAN", "program": "our DFT code", "energy_above_hull_meV_per_atom": 0, "magnetic_order": "none"}, "notes_on_the_results": {"notes": ["The study in r²SCAN has these doubts. At a charge of 0 the electron settles on La, whose empty 4f levels r²SCAN puts too low, so that charge's energy and levels aren't settled. At a charge of −2 the electron settles on La, whose empty 4f levels r²SCAN puts too low, so that charge's energy and levels aren't settled. Whether a charge more negative than 0 is stable isn't known, since that turns on an energy that this method can't give. The hybrid ran only on its structures, so a level beside a charge of 0 and −2 isn't settled here either.", "As the Fermi level rises through the gap, the defect's charge seems to go from +1 to 0, then −1, then −2, then −3. (+1/0) isn't settled, and came out 6.28 eV above the valence-band top and 1.36 eV below the conduction-band bottom. (0/−1) isn't settled, and came out 6.65 eV above the valence-band top and 0.99 eV below the conduction-band bottom. (−1/−2) isn't settled, and came out 6.98 eV above the valence-band top and 0.66 eV below the conduction-band bottom. (−2/−3) isn't settled, and came out 7.51 eV above the valence-band top and 0.13 eV below the conduction-band bottom.", "Counting from the valence-band top, the study from r²SCAN's energies, in the same gap, has (+1/0) at 6.18 eV; (0/−1) at 6.71 eV; (−1/−2) at 7.08 eV; (−2/−3) at 7.47 eV. Not all of that study's levels are settled.", "At a charge of +1, it has 11 O at 2.56 to 3.33 Å, where Ba had 11 O at 2.77 to 3.31 Å. At a charge of 0, with one unpaired electron and 84% of the atoms' spin on one La, it has 11 O at 2.69 to 3.33 Å and 2 Si at 3.28 Å, where Ba had 11 O at 2.77 to 3.31 Å. At a charge of −1, it has 10 O at 2.64 to 3.33 Å and 2 Si at 2.94 Å, where Ba had 11 O at 2.77 to 3.31 Å (of which 1 O is now 3.31 Å away), and lies 0.5 Å off the site. At a charge of −2, with one unpaired electron and 58% of the atoms' spin on one La, it has 5 O at 2.37 to 2.83 Å, where Ba had 11 O at 2.77 to 3.31 Å (of which 6 O are now 3.36 to 3.55 Å away), and lies 0.6 Å off the site, and one O atom has moved 1.1 Å away from the defect's site. At a charge of −3, it has 6 O at 2.49 to 3.50 Å, where Ba had 11 O at 2.77 to 3.31 Å (of which 5 O are now 3.08 to 3.45 Å away), and lies 0.6 Å off the site, and one O atom has moved 1.0 Å away from the defect's site.", "Where La has a partly filled d or f shell, its levels are less sure, since its structures and spins come from semilocal functionals, and a hybrid too can misplace such a shell. That near the conduction-band bottom, and at so high a charge, (−2/−3) may not lie in the gap at all, given the error of the correction for the cell's size.", "HSE06 often makes so wide a gap too narrow, by a few tenths of an eV or, in the widest, by over 2 eV, so levels may lie further from one edge or both than is given, and one just inside the true gap may be missed."], "on_the_method": {"known_error": "Twenty donors' levels were 0.13 eV from measured ones on average, but the eight deeper than 0.1 eV were 0.3 off and the worst 1.2."}}, "run_times": {"this_property": ["Our DFT code, r²SCAN single point (24 atoms, 32 k-points): 13 s on 4 vCPUs (AMD EPYC).", "Our DFT code, HSE06 single point with band energies (24 atoms, 18 k-points, bands at 2 k-points): 61 s on 16 vCPUs (AMD EPYC).", "Our DFT code, r²SCAN single point with band energies (24 atoms, 72 k-points, bands at 4 k-points): 24 s on 4 vCPUs (AMD EPYC).", "Our DFT code, r²SCAN DFPT Γ-point phonons, permittivity and Born charges with their ground state (24 atoms, 32 k-points, further k-points of its own for the field's response): 42 s on 16 vCPUs (AMD EPYC).", "pydefect, finite-size charge corrections, 24 runs: 2 to 3 s each on 4 vCPUs, summing to 58 s.", "Its runs, timed or not, include those on the perfect crystal, and the semilocal search for the defect's structures."]}}